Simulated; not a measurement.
{"formula": "C20H20I3N4O2Re", "space_group": "P-1", "property": "relaxed structure and formation energy", "method": {"name": "r²SCAN+rVV10", "program": "dft", "known_error": "On molecular and organic crystals with hydrogen in our tests, none with a Hubbard U, it put 14 formation energies 0.1 eV per atom below their measured enthalpies, and made volumes 5% too small, on average. Its competing phases and elements may have used any of our builds. Put on one zero, their energies agreed within 0.13 meV per atom in nine of ten, but about one magnetic run in fifty ended in another state."}, "notes": ["The values with spin–orbit coupling rest on a further run, with no atom moved. All the others leave it out.", "The hull is built from a list of measured and predicted phases of these elements, in the same method. Most of those were relaxed by a learned potential and then loosely by DFT, which in a few left the potential's cell as it was.", "In our tests the cohesive energies of 22 transition metals missed by 0.4 eV per atom on average, and a compound carries its elements' errors in proportion.", "The formation energy leaves out zero-point energy, which matters with so much hydrogen.", "The cohesive energy is relative to free atoms, and not to free molecules.", "An organic compound can lie far above the hull and still keep, since its bonds change only over high barriers.", "The groups are judged by their atoms' distances, and leave out bonds to metals.", "A label such as N1 counts that element's sites, in the structure's order.", "The formation energy is relative to N₂ molecules, H₂ molecules, hcp Re, graphite, O₂ molecules and solid I₂.", "Our list of phases has no other structure of this formula, so none was compared."], "caution": "Some of these results are doubtful; see the notes after them.", "values": {"formation_energy_eV_per_atom": -0.119, "energy_above_hull_meV_per_atom": 229, "cohesive_energy_eV_per_atom": 4.88, "band_gap_eV": 1.93, "gap_is_direct": false, "least_direct_gap_eV": 1.98, "density_g_per_cm3": 2.43, "volume_Å3_per_atom": 12.52, "magnetic_order": "none", "formation_energy_with_spin_orbit_eV_per_atom": -0.117, "band_gap_with_spin_orbit_eV": 1.95, "least_direct_gap_with_spin_orbit_eV": 2.01, "covalent_groups_of_non_metals_per_formula_unit": {"C5H5N": 4, "I3": 1}, "dimensions_of_bonding": 0, "is_polar": false, "nearest_neighbours_Å": {"H–C": 1.08, "N–C": 1.35, "Re–O": 1.76, "I–I": 2.94}, "neighbours": {"N1 and N2": "2 C at 1.35 Å (118° apart) and 1 Re at 2.13 Å", "H1, H2, H3, H4, H5, H6, H7, H8, H9 and H10": "1 C at 1.08 Å", "Re": "2 O at 1.76 Å (180° apart) and 4 N at 2.13 Å [ReO₂N₄ octahedron, uneven bonds]", "C1, C3, C6 and C9": "1 H at 1.08 Å, 1 N at 1.35 Å and 1 C at 1.38 Å (N–C–C 122 to 123°)", "C2, C4, C5, C7, C8 and C10": "1 H at 1.08 Å and 2 C at 1.38 to 1.39 Å (C–C–C 118 to 120°)", "O": "1 Re at 1.76 Å", "I1": "2 I at 2.94 Å (180° apart)", "I2": "1 I at 2.94 Å"}, "lowest_mixture_of_other_formulas": [{"formula": "C", "share_of_atoms": 0.385}, {"formula": "NH4I", "space_group": "P4/nmm", "share_of_atoms": 0.36, "formation_energy_eV_per_atom": -0.499, "structure_is_from": "the Materials Project"}, {"formula": "NH3·H2O", "space_group": "Pbca", "share_of_atoms": 0.14, "formation_energy_eV_per_atom": -0.675}, {"formula": "H2O", "space_group": "R-3", "share_of_atoms": 0.06, "formation_energy_eV_per_atom": -1.067, "structure_is_from": "the Materials Project"}, {"formula": "Re2C", "space_group": "P6_3/mmc", "share_of_atoms": 0.03, "formation_energy_eV_per_atom": -0.104, "structure_is_from": "the Materials Project"}, {"formula": "CH4", "space_group": "I-43m", "share_of_atoms": 0.025, "formation_energy_eV_per_atom": -0.258, "structure_is_from": "the Materials Project"}], "energy_above_that_mixture_meV_per_atom": 229}, "structure": {"cell": {"a": 7.957, "b": 8.95, "c": 9.313, "alpha": 91.8, "beta": 102.1, "gamma": 104.22}, "sites": [["N", "2i", 0.0565, 0.9366, 0.2206], ["N", "2i", 0.105, 0.8255, 0.9195], ["H", "2i", 0.0273, 0.5441, 0.2214], ["H", "2i", 0.1262, 0.3165, 0.5615], ["H", "2i", 0.138, 0.3373, 0.1237], ["H", "2i", 0.1522, 0.8231, 0.621], ["H", "2i", 0.1774, 0.2358, 0.8167], ["H", "2i", 0.2922, 0.1071, 0.2789], ["H", "2i", 0.2995, 0.5099, 0.7746], ["H", "2i", 0.3628, 0.0433, 0.5385], ["H", "2i", 0.3554, 0.9726, 0.9532], ["H", "2i", 0.4935, 0.7745, 0.8677], ["Re", "1a", 0, 0, 0], ["C", "2i", 0.0001, 0.6826, 0.8704], ["C", "2i", 0.0281, 0.2232, 0.5921], ["C", "2i", 0.0586, 0.1798, 0.7344], ["C", "2i", 0.0648, 0.5678, 0.8163], ["C", "2i", 0.1253, 0.855, 0.509], ["C", "2i", 0.2049, 0.0137, 0.3195], ["C", "2i", 0.2429, 0.976, 0.4634], ["C", "2i", 0.2435, 0.5981, 0.8133], ["C", "2i", 0.2785, 0.8556, 0.9145], ["C", "2i", 0.3519, 0.7452, 0.8637], ["O", "2i", 0.2117, 0.1316, 0.0341], ["I", "1h", 0.5, 0.5, 0.5], ["I", "2i", 0.4292, 0.6755, 0.2423]], "relaxed_in": "r²SCAN+rVV10", "before_relaxation": {"source": "a measured one from the Crystallography Open Database", "space_group": "P-1", "cell": {"a": 7.993, "b": 9.1, "c": 9.356, "alpha": 92.45, "beta": 102.41, "gamma": 104.1}, "sites": [["N", "2i", 0.0561, 0.9374, 0.2198], ["N", "2i", 0.1044, 0.8256, 0.9194], ["H", "2i", 0.0119, 0.5265, 0.219], ["H", "2i", 0.1127, 0.3012, 0.5685], ["H", "2i", 0.1211, 0.3374, 0.1279], ["H", "2i", 0.1468, 0.8251, 0.6031], ["H", "2i", 0.1682, 0.2293, 0.8043], ["H", "2i", 0.2872, 0.0903, 0.2918], ["H", "2i", 0.2908, 0.5238, 0.7808], ["H", "2i", 0.348, 0.026, 0.531], ["H", "2i", 0.3519, 0.9533, 0.9494], ["H", "2i", 0.4732, 0.7688, 0.8663], ["Re", "1a", 0, 0, 0], ["C", "2i", 0.0008, 0.6848, 0.8701], ["C", "2i", 0.0292, 0.2202, 0.5955], ["C", "2i", 0.0614, 0.1775, 0.736], ["C", "2i", 0.0654, 0.5712, 0.8167], ["C", "2i", 0.1234, 0.8541, 0.5059], ["C", "2i", 0.2045, 0.0096, 0.3203], ["C", "2i", 0.2421, 0.9718, 0.4631], ["C", "2i", 0.2436, 0.6009, 0.8156], ["C", "2i", 0.2774, 0.854, 0.916], ["C", "2i", 0.3506, 0.7448, 0.866], ["O", "2i", 0.2122, 0.1289, 0.037], ["I", "1h", 0.5, 0.5, 0.5], ["I", "2i", 0.4287, 0.6717, 0.247]]}}, "measured": ["Measured at 100 K: a = 7.993 Å, b = 9.100 Å, c = 9.356 Å, α = 92.45°, β = 102.41° and γ = 104.10° (Siczek et al., Acta Crystallographica E, 2009; COD 2223063). The relaxed volume is 2.4% smaller. In the measured cell, the relaxed fractional coordinates put every atom but H within 0.06 Å of its measured place, and every H within 0.21 Å. A measured place of H is often rough, above all where it was found with X-rays, which hardly see H and put it too near the atom that it is bonded to."], "notes_on_the_results": {"notes": ["DFT reaches this structure both by itself and after a learned potential has taken the relaxation's first steps. No distortion of lower symmetry was looked for, except any that an order of spins or orbitals brings, so the crystal may be unstable against one.", "The strongest bonds, judged by their lengths, form separate ReC₂₀O₂N₄H₂₀ and I₃ groups, and the shortest contact between those is H–H at 2.21 Å. That joins two of one kind of part, and not parts of different kinds. Between atoms other than H it is C–O at 3.29 Å.", "No moments survive from a start with parallel spins.", "The band gap is indirect, from Γ to the zone-boundary point k = (0, 0.5, −0.5). The least direct gap lies at a point near k = (0.2, 0.17, 0.05). Here k is in the reciprocal axes of the conventional cell.", "In our tests on crystals of molecules, so narrow a gap in r²SCAN+rVV10 was typically 25 to 40% narrower than HSE06's."]}, "run_times": {"relaxation_and_ground_state": ["The learned potential PET-MAD, first guess at the structure, which DFT may not use (50 atoms): 38 s on 4 vCPUs (Intel Xeon).", "r²SCAN+rVV10 single point, 3 runs (50 atoms): from 10 s (12 k-points) to 24 s (18 k-points, spin-polarised) on 16 vCPUs (Intel Xeon), summing to 54 s.", "r²SCAN+rVV10 relaxation, 4 runs (50 atoms): from 8 s (18 k-points, 2 steps) to 29 s (72 k-points, 2 steps) on 16 vCPUs, summing to 89 s.", "r²SCAN+rVV10 single point with band energies, 2 runs (50 atoms, 18 k-points): 19 s (bands at 39 k-points) and 21 s (bands at 77 k-points) on 16 vCPUs (AMD EPYC).", "r²SCAN+rVV10+SOC single point with band energies (50 atoms, 12 k-points, bands at 14 k-points): 31 s on 16 vCPUs (Intel Xeon).", "Together these used 60 vCPU-minutes."]}}